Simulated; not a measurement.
{"formula": "RbCe2Br7", "space_group": "Cmmm", "property": "effective masses", "method": {"name": "r²SCAN+U without spin–orbit coupling or phonons, as the bare bands' conductivity masses, averaged over each edge's carriers at 300 K", "program": "The DFT code and BoltzTraP2 26.3.1"}, "notes": ["A carrier's mass is the harmonic mean over directions.", "The distance to the next band is the least at one k-point, among the states within 0.1 eV of the edge.", "The moments are held in their order, which a real crystal may have lost at 300 K. Another order, even of nearly the same energy, can halve or double a heavy mass.", "Values are capped at 50 mₑ. A heavier mass is only rough, and the interpolation's noise can make it far too light.", "These masses can depend strongly on the U, and with the same U two codes differed by a quarter in one of our tests. Real carriers in such a crystal may hop as small polarons, which are left out.", "The remaining notes are on the crystal's structure and ground state.", "In our tests on UO₂, CeO₂ and CeF₃, the gap in r²SCAN+U was about 1 to 3 eV too narrow (against the measured gaps in Chen and Kaltsoyannis, J. Phys. Chem. C 126, 11426, 2022; Lukens et al., Chemical Science, 2023; and Itoh et al., Journal of Luminescence, 2009).", "r²SCAN+U can choose the wrong magnetic order, or give one to a crystal that really has none."], "caution": "Some of these results are doubtful; see the notes after them.", "values": {"electron_mass_mₑ": "over 50", "electron_masses_by_direction_mₑ": {"along c": 42, "along b": "over 50", "along a": "over 50"}, "electron_density_of_states_mass_mₑ": 38, "effective_density_of_conduction_states_at_300_K_per_cm3": 5.8e+21, "distance_to_the_next_conduction_band_of_its_spin_eV": 0.0, "hole_mass_mₑ": "over 50", "hole_masses_by_direction_mₑ": {"along a": "over 50", "along b": "over 50", "along c": "over 50"}, "hole_density_of_states_mass_mₑ": 30, "effective_density_of_valence_states_at_300_K_per_cm3": 4.1e+21, "distance_to_the_next_valence_band_of_its_spin_eV": 0.0}, "structure": {"cell": {"a": 9.309, "b": 14.766, "c": 5.807}, "sites": [["Rb", "2a", 0, 0, 0], ["Ce", "4j", 0, 0.3004, 0.5], ["Br", "2c", 0.5, 0, 0.5], ["Br", "4i", 0, 0.284, 0], ["Br", "8q", 0.1884, 0.136, 0.5]], "relaxed_in": "r²SCAN+U (U = 1 eV on Ce)", "starting_structure": "a calculated one from the Alexandria database"}, "ground_state": {"method": "r²SCAN+U", "program": "dft", "energy_above_hull_meV_per_atom": 50, "magnetic_order": "antiferromagnetic", "kind_of_order_is_decided_in_this_method": false}, "notes_on_the_results": {"notes": ["Electrons: 41.5 mₑ along c, 96 along b and 100 along a, with a harmonic mean of 67. Their density-of-states mass, with all bands and valleys, is 37.9 mₑ. Two bands of one spin meet at the edge, to within 5 meV.", "Holes: 460 mₑ along a, 1400 along b and 1700 along c, with a harmonic mean of 870. Their density-of-states mass, with all bands and valleys, is 29.9 mₑ. Two bands of one spin meet at the edge, to within 5 meV.", "HSE06 puts a band edge in another valley, so the masses may differ from these.", "The gap of these bands, 2.05 eV, is well under HSE06's, 4.23, so their edges may be other states than the real ones, or have other shapes.", "The conduction band may be cerium's 4f, which r²SCAN misplaces.", "The magnetic cell is twice as large as the crystal's primitive cell. That folds the bands, so the next band can be the same one, brought from another wavevector.", "The interpolation failed our checks on a uniform k-mesh of 72 points, so these masses are from one of 192, with any finer points near the band edges.", "A check of the slopes at some points suggests that the interpolation makes the electrons about 11% too heavy.", "The remaining notes are on the crystal's structure and ground state.", "The magnetic order is undecided, since the lowest states are too close to rank with confidence.", "The gap depends on the order: in r²SCAN+U and on the same k-points, another state, with a net moment of 2.0 μB per formula unit, has a gap that is 0.14 eV narrower."], "on_the_method": {"known_error": "We have no test on magnets or on bands as narrow as its electrons' and holes', whose masses depend strongly on the functional and the U, and whose real carriers often hop as small polarons."}}, "run_times": {"this_property": ["r²SCAN+U single point with band energies, 11 runs (20 atoms, 48 k-points, spin-polarised): from 35 s (bands at 1 k-point) to 6.4 min (bands at 320 k-points) on 16 vCPUs (Intel Xeon), summing to 35 min.", "BoltzTraP2, band interpolation and Boltzmann transport, 2 runs (20 atoms, 16 bands): 5 s (172 irreducible k-points) and 8 s (49 irreducible k-points) on 4 vCPUs (AMD EPYC).", "Together these used 9.4 vCPU-hours."]}}